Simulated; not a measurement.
{"formula": "Ti6Cr7", "space_group": "R-3m", "property": "magnetic ground state among collinear orders", "method": {"name": "r²SCAN", "program": "dft", "known_error": "On metals of V to Ni other than oxides and halides in our tests, it told rightly whether a magnet has a net moment or is an antiferromagnet in 82 of 96, made strong magnets' net moments 14% too large on average, and gave moments to 13 of 22 that have no magnetic order."}, "notes": ["The moments are spins alone, and a site's is that within a sphere whose radius is about 0.4 of its atom's shortest bond.", "A label such as Ti1 counts that element's sites, in the structure's order.", "Moments that are too large can reverse the polarisation's sign, as they do in iron.", "r²SCAN puts the magnetic metals Cr, Fe and Co too low in energy beside many of their compounds, so one that has been made can seem unstable, most of all where that element is among its competing phases.", "In our tests r²SCAN made most magnetic metals' net moments too large, a few by over half. A weak moment can be several times too large, and even a large one may not be real."], "caution": "Some of these results are doubtful; see the notes after them.", "values": {"magnetic_order": "ferromagnetic", "kind_of_order_is_decided_in_this_method": false, "net_moment_μB_per_formula_unit": 0.3, "magnetisation_T": 0.02, "site_moments_μB": {"Ti1": 0.05, "Ti2": -0.04, "Cr1": 0.6, "Cr2": -0.07}, "spin_polarisation_at_fermi_level_percent": -2, "list_of_orders": [{"order": "parallel spins", "energy_meV_per_magnetic_atom": -0.2}, {"order": "spins opposed in 2/3 of the Cr2–Cr2 pairs at 2.38 Å and 3/4 of the Cr1–Cr2 pairs at 2.45 Å", "energy_meV_per_magnetic_atom": 0.2}, {"order": "spins opposed in 2/3 of the Cr2–Cr2 pairs at 2.38 Å and 3/4 of the Cr1–Cr2 pairs at 2.45 Å (0.2 to 0.5 μB on only 5/7 of the Cr)", "energy_meV_per_magnetic_atom": 0.6}, {"order": "spins opposed in all of the Cr2–Cr2 pairs at 2.38 Å and half of the Cr1–Cr2 pairs at 2.45 Å", "energy_meV_per_magnetic_atom": 0.6}, {"order": "the ground state's order", "energy_meV_per_magnetic_atom": 1.5}]}, "structure": {"cell": {"a": 4.803, "c": 27.014}, "sites": [["Ti", "6c", 0, 0, 0.1677], ["Ti", "6c", 0, 0, 0.351], ["Ti", "6c", 0, 0, 0.4558], ["Cr", "3a", 0, 0, 0], ["Cr", "18h", 0.165, 0.835, 0.7409]], "relaxed_in": "r²SCAN", "starting_structure": "a calculated one from the Open Quantum Materials Database"}, "ground_state": {"method": "r²SCAN", "program": "dft", "energy_above_hull_meV_per_atom": 137}, "notes_on_the_results": {"notes": ["By their coarse meshes of k-points, the list's energies can be several meV off.", "The polarisation is averaged over about 0.1 eV, and is negative since it favours the minority spin.", "The magnetic order is undecided, since the lowest states are too close to rank with confidence. One of them has opposed spins and no net moment, and the values are for another. DFT often gives a metal weak moments that the real one lacks, so this one's may not be real.", "This is the lowest state found from 24 collinear starts. The list's distances and energies, per magnetic atom, are from rougher runs with fewer k-points, on the structure relaxed from parallel spins. With the two compared states relaxed and with the full k-points, none of them lies lower. The list leaves out further states, from +0.7 up. The atoms that count as magnetic here are 1/7 of the Cr."]}}